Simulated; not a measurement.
{"formula": "MgIn2Te2Se2", "space_group": "C2", "property": "second-order optical susceptibility", "method": {"name": "r²SCAN perturbation theory to third order, for the electrons at low frequency with the ions held, on the structure from r²SCAN+rVV10", "program": "The DFT code, with our own scripts for the figures over directions", "known_error": "In our tests on 17 crystals with gaps over 1.5 eV in r²SCAN, a main entry was typically 15% from the one measured with infrared light and at worst 3 times it, in NaNO₂, and small entries were far rougher."}, "notes": ["The response has local fields but no excitons, and keeps r²SCAN's own gap, which is about 1.6 eV on its k-mesh, though a mesh can miss the band edges.", "d is half of χ⁽²⁾, in Voigt's notation with x along a, y along b and z normal to both. Symmetry, and Kleinman's at low frequency, gives the entries that aren't listed, and all change sign in the inverted crystal.", "A powder's d is Kurtz and Perry's root mean square over orientations, which ignores phase matching. The largest d is a size, without its sign.", "The values leave out spin–orbit coupling.", "The remaining notes are on the crystal's structure and ground state.", "The gap in r²SCAN+rVV10 is typically 20 to 30% too narrow, by our tests.", "With spin–orbit coupling a gap in r²SCAN+rVV10 is usually too narrow, so it needn't be nearer the real one than the gap without."], "structure": {"cell": {"a": 8.548, "b": 11.88, "c": 6.066, "beta": 133.76}, "sites": [["Mg", "2a", 0, 0, 0], ["In", "2a", 0, 0.5098, 0], ["In", "2b", 0, 0.2686, 0.5], ["Te", "4c", 0.225, 0.6492, 0.5089], ["Se", "4c", 0.2443, 0.8795, 0.9829]], "relaxed_in": "r²SCAN+rVV10", "starting_structure": "a calculated one, made by putting other elements into a structure from the Materials Project or the Crystallography Open Database and relaxing it with the learned potential PET-OMat"}, "values": {"powder_d_pm_per_V": 41.6, "largest_d_with_pump_and_harmonic_polarised_alike_pm_per_V": 65.9, "light_polarised_for_that_d": "at θ = 87° from z and φ = 35° from x", "d_pm_per_V": {"d16": -56.6, "d23": 39.2, "d14": -5.19, "d22": -1.45}, "refractive_indices_for_light_polarised": {"at θ = 5° from z and φ = 0° from x": 2.556, "along b": 2.596, "at θ = 85° from z and φ = 180° from x": 2.667}, "miller_ratio_pm_per_V": 0.214}, "ground_state": {"method": "r²SCAN+rVV10", "program": "dft", "energy_above_hull_meV_per_atom": 41, "magnetic_order": "none"}, "notes_on_the_results": {"notes": ["Miller's ratio is the powder's d over the cube of the mean linear susceptibility. The run bounds its own numerical error at 0.02 pm/V in an entry of d."]}, "run_times": {"this_property": ["r²SCAN DFPT Raman tensors and χ⁽²⁾ with their ground state (7 atoms, 4×4×4 k-mesh, 490-point k-mesh for the density and further k-points of its own for the field's response): 17 min on 16 vCPUs (Intel Xeon)."]}}